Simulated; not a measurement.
{"formula": "La4SiAs2Se", "space_group": "P2/m", "property": "electric field gradients and quadrupole couplings", "method": {"name": "r²SCAN+rVV10", "program": "dft", "known_error": "In our tests on 74 crystals, 83 quadrupole couplings of various elements lay typically 10% from the measured ones, and within 25% four times in five, though small ones can be far off."}, "notes": ["The gradients are for atoms at rest. Vzz is the tensor's principal value of largest size. A coupling is the size of eQVzz/h, for the isotope's tabulated quadrupole moment Q (Stone, IAEA, INDC(NDS)-0833, 2021). A site's number counts its element's sites in the structure's order."], "caution": "Some of these results are doubtful; see the notes after them.", "values": {"sites": {"La1": {"Vzz_1e21_V_per_m2": -5.61, "asymmetry": 0.02, "isotope": "139La", "quadrupole_coupling_size_MHz": 27.9, "highest_NQR_line_MHz": 5.99}, "La2": {"Vzz_1e21_V_per_m2": 4.52, "asymmetry": 0.09, "isotope": "139La", "quadrupole_coupling_size_MHz": 22.5, "highest_NQR_line_MHz": 4.82}, "Si": {"Vzz_1e21_V_per_m2": 0.71, "asymmetry": 0.86}, "As1": {"Vzz_1e21_V_per_m2": 0.98, "asymmetry": 0.47, "Vzz_axis": "at 47° to its shortest bond (to La)", "isotope": "75As", "quadrupole_coupling_size_MHz": 7.35, "highest_NQR_line_MHz": 3.81}, "As2": {"Vzz_1e21_V_per_m2": 0.99, "asymmetry": 0.98, "isotope": "75As", "quadrupole_coupling_size_MHz": 7.48, "highest_NQR_line_MHz": 4.3}, "Se": {"Vzz_1e21_V_per_m2": -2.04, "asymmetry": 0.35}}}, "structure": {"cell": {"a": 7.561, "b": 4.352, "c": 7.564, "beta": 109.29}, "sites": [["La", "2m", 0.2546, 0, 0.7575], ["La", "2n", 0.2514, 0.5, 0.2478], ["Si", "1a", 0, 0, 0], ["As", "1e", 0.5, 0.5, 0], ["As", "1g", 0.5, 0, 0.5], ["Se", "1f", 0, 0.5, 0.5]], "relaxed_in": "r²SCAN+rVV10", "starting_structure": "a calculated one from the Alexandria database"}, "ground_state": {"method": "r²SCAN+rVV10", "program": "dft", "energy_above_hull_meV_per_atom": 42, "magnetic_order": "none"}, "notes_on_the_results": {"notes": ["At As2, a coarser mesh of k-points changes the gradient by 5%.", "By Löwdin's projections, As1's p orbital along the axis of Vzz holds 1.32 electrons, and the two across it 1.32 each on average; As2's p orbital along the axis of Vzz holds 1.31 electrons, and the two across it 1.31 each on average. These counts move charge from anions to cations, so they compare only between sites with like neighbours, and to about 0.03 electron. In our tests an imbalance of under 0.2 electron followed the gradient poorly.", "At La1, La2, Si and Se, a coarser mesh of k-points may change the gradient by up to a quarter, or by 0.04 × 10²¹ V/m² where it is small.", "Where the asymmetry is near 1, Vzz's sign and axis say little."]}, "run_times": {"this_property": ["r²SCAN+rVV10 single point with electric field gradients, 2 runs (8 atoms): 24 s (864 k-points) and 35 s (1,760 k-points) on 16 vCPUs (Intel Xeon).", "r²SCAN+rVV10 single point (8 atoms, 384 k-points): 27 s on 16 vCPUs (Intel Xeon).", "Together these used 23 vCPU-minutes."]}}